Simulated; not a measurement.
{"formula": "Ba3Sc2HfO9", "space_group": "P-3m1", "property": "magnetic ordering temperature, exchange couplings and magnons", "method": {"name": "r²SCAN linear response, with a classical Monte Carlo", "program": "The DFT code and UppASD 6.0.2"}, "notes": ["These values belong to the calculated collinear order, which may well not be the real one, and another order would have others.", "The spins are turned slightly, with all the electrons free to relax, and the energy is mapped on E = −Σ J e·e over pairs of unit vectors, so a positive J favours parallel spins.", "The Curie–Weiss temperature is much rougher than an ordering temperature, and can have the wrong sign where couplings compete.", "A coupling's neighbours are the number of such pairs that an atom of its first site has, on average.", "An element's sites are numbered as they come in the structure.", "The values leave out spin–orbit coupling.", "The remaining notes are on the crystal's structure and ground state.", "Without a U, r²SCAN can turn an insulating oxide or halide with moments into a metal.", "r²SCAN can give a metal moments that are too large, or that the real one lacks, and can choose the wrong order."], "caution": "Some of these results are doubtful; see the notes after them.", "values": {"curie_temperature_K": 249, "mean_field_temperature_K": 365, "curie_weiss_temperature_K": 365, "model_keeps_the_order": true, "magnon_bandwidth_meV": 478, "spin_wave_stiffness_meV_Å2": 850, "exchange_stiffness_pJ_per_m": 3.1, "mean_spins_with_what_they_induce_μB": {"O1": 0.67}, "chief_couplings": [{"pair": "O1–O1", "distance_Å": 2.95, "neighbours": 4, "J_meV": 19.3}, {"pair": "O1–O1", "distance_Å": 5.12, "neighbours": 4, "J_meV": -3.4}, {"pair": "O1–O1", "distance_Å": 5.91, "neighbours": 4, "J_meV": 4.9}, {"pair": "O1–O1", "distance_Å": 5.91, "neighbours": 2, "J_meV": 2.0}, {"pair": "O1–O1", "distance_Å": 8.88, "neighbours": 4, "J_meV": 1.2}, {"pair": "O1–O1", "distance_Å": 8.88, "neighbours": 4, "J_meV": 0.1}]}, "structure": {"cell": {"a": 5.908, "c": 7.255}, "sites": [["Ba", "1a", 0, 0, 0], ["Ba", "2d", "1/3", "2/3", 0.33], ["Sc", "2d", "1/3", "2/3", 0.8291], ["Hf", "1b", 0, 0, 0.5], ["O", "3e", 0.5, 0, 0], ["O", "6i", 0.1654, 0.8346, 0.6656]], "relaxed_in": "r²SCAN", "starting_structure": "a calculated one from the Alexandria database"}, "ground_state": {"method": "r²SCAN", "program": "dft", "energy_above_hull_meV_per_atom": 65, "magnetic_order": "ferromagnetic"}, "notes_on_the_results": {"notes": ["No d or f shell in it has a moment of over 0.25 μB, so the model takes the atoms with the largest moments for its spins. Such moments needn't act as rigid spins, so its temperatures may be far off.", "An oxide or a halide without a gap is often a false metal, whose couplings can be far from the real crystal's.", "In this calculation it is a metal. The moment on O2 (0.17 μB) counts as induced, and not as a spin. Induced moments are by Hirshfeld's partitioning.", "All of one atom's couplings add up to: O1 +94.4 meV. The model fades them out between 12 and 24 Å, and each sum is of the faded ones, though the chief couplings are given whole.", "In the model this order is stable against every small turn, so no spiral, canting or other order lies lower.", "Moments this small change their size as they turn, which the model leaves out, so the temperatures may be wrong by a factor of two or more.", "The magnons are from linear spin-wave theory without anisotropy. The higher magnons would be broadened by the electrons' spin flips. The model holds these small moments at a fixed size, so its magnons may be far off.", "The response is on a k-mesh of 525 points, with a smearing of 0.1 eV.", "A metal's distant couplings converge slowly. In our test on 142 metals of up to 16 atoms, by the force theorem, a k-mesh 1.5 times as fine, with the couplings faded out by 36 Å, changed the mean-field temperature by a median 1%. It changed those stiffnesses and magnon speeds that we would give as values by a median 3%, and one in ten by over 14%, and it reversed the order's stability against small turns in 9 of the metals.", "The remaining notes are on the crystal's structure and ground state.", "The ground state's Fermi level lies about 0.4 eV below a gap of about 4.3 eV, with 2 holes between them for every 15 atoms."]}, "run_times": {"this_property": ["r²SCAN single point (15 atoms, 100 k-points, spin-polarised, light settings): 17 s on 4 vCPUs (AMD EPYC).", "r²SCAN single point with exchange couplings (15 atoms, 525 k-points, spin-polarised): 7.6 min on 8 vCPUs (Intel Xeon).", "UppASD, classical Heisenberg Monte Carlo temperature scan with the model's ground state and spin waves (3 spins and 1,167 couplings per cell, supercells of some thousands of spins): 8.1 min on 2 vCPUs (AMD EPYC).", "Together these used 78 vCPU-minutes."]}}